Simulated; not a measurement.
{"formula": "Ba3Sb2O", "space_group": "Pbam", "property": "point defect", "of": {"defect": "C on O's site"}, "method": {"name": "r²SCAN+rVV10 supercell at one k-point, searched from several starting structures in PBEsol, corrected for its size, and set against HSE06's band edges", "program": "VASP 6.6.1, with our DFT code for the band edges and the permittivity, our DFT code for the search for higher spins, and pydefect 0.10.1 for the correction", "known_error": "Twenty-four acceptors' levels were 0.26 eV from measured ones on average, and mostly too deep; formation energies were 0.5 eV off for Schottky and Frenkel pairs, nearly all in halides, and a like calculation of neutral oxygen vacancies was 0.8 eV off."}, "notes": ["Charges from 0 to −2 were calculated, in a supercell of 48 atoms whose images lie 10.2 Å apart. There, at one mean-value k-point, away from Γ, VASP relaxed nine defect structures with PBEsol, and then, with r²SCAN+rVV10, the best at each charge that the defect held. A relaxation stops, often at its first step in the second functional, once it is predicted to gain under 4 meV more in the first or 8 meV in the second, and that gain is counted. One that runs out of steps may have up to 50 meV left. The size correction (after Kumagai and Oba) uses a static permittivity of 15.3 to 17.3 by axis.", "O₂ is taken as no richer than at 1000 K and 1 bar, and all else is at 0 K.", "The remaining notes are on the crystal's structure and ground state.", "Without spin–orbit coupling, a narrow gap in r²SCAN+rVV10 of a compound of Sb, Te, Hg or Tl can be too wide as well as too narrow."], "values": {"host_band_gap_eV": 0.95, "stable_charges": [0, -1], "further_charges_may_be_stable": true, "transition_levels": [{"charges": "0/-1", "above_valence_band_eV": null, "below_conduction_band_eV": null}], "formation_energy_with_fermi_level_at_valence_band_top_eV": {"0": 4.21, "-1": 4.95, "-2": 6.19}, "formation_energy_with_fermi_level_in_mid_gap_eV": 4.21, "growth_for_these_energies": {"favours_the_defect": "most", "chemical_potentials_from_elements_at_0_K_eV": {"C": 0.0, "O": -3.81}, "in_equilibrium_with": ["elemental C", "solid Ba₄Sb₂O (structure by analogy)", "solid Ba₅Sb₄ from the Materials Project"]}, "unpaired_electrons": {"0": 2, "-1": 1}}, "structure": {"cell": {"a": 12.45, "b": 12.689, "c": 5.087}, "sites": [["Ba", "4g", 0.0289, 0.1734, 0], ["Ba", "4g", 0.1812, 0.5157, 0], ["Ba", "4h", 0.2445, 0.7391, 0.5], ["Sb", "4h", 0.0121, 0.3879, 0.5], ["Sb", "4h", 0.1121, 0.9785, 0.5], ["O", "4g", 0.2299, 0.1942, 0]], "relaxed_in": "r²SCAN+rVV10", "starting_structure": "a measured one from the Crystallography Open Database"}, "ground_state": {"method": "r²SCAN+rVV10", "program": "our DFT code", "energy_above_hull_meV_per_atom": 0, "magnetic_order": "none"}, "notes_on_the_results": {"notes": ["Aligned by the mean electrostatic potential, HSE06's valence-band top lies 0.20 eV below r²SCAN+rVV10's, and its conduction-band bottom 0.17 eV above r²SCAN+rVV10's, whose gap is 0.59 eV with the supercell's settings. These values leave out spin–orbit coupling, which narrows the ground state's gap by 0.05 eV. Unless it is said below, a deep level stays put while those edges move, so its depth changes by that edge's shift.", "At a charge of −1, with one unpaired electron and 66% of the atoms' spin on one C, it has 4 Ba at 2.62 to 2.87 Å, where O had 4 Ba at 2.52 to 2.63 Å, and lies 0.5 Å off the site. At a charge of 0, with two unpaired electrons and 73% of the atoms' spin on one C, it has 4 Ba at 2.72 to 2.98 Å, where O had 4 Ba at 2.52 to 2.63 Å, and lies 0.4 Å off the site.", "Where a closed shell's last filled and first empty orbitals lay close in energy and were at least partly localised, our DFT code relaxed it in r²SCAN+rVV10 both without spin and as a triplet. For the charge of 0, where they lay 0.36 eV apart, the triplet was then relaxed in VASP too, and there it lies 0.61 eV lower than the closed shell, and so takes its place. For the charge of −2, where they lay 0.14 eV apart, the triplet was then relaxed in VASP too, and there it lies 0.36 eV lower than the closed shell once the spread carriers have moved with the band edges (0.52 eV lower before), and so takes its place. The same test on that triplet gave a quintet, which lies 0.32 eV higher than the triplet once the spread carriers have moved with the band edges (0.16 eV higher before). No state with opposed spins and no net moment was sought.", "No run was made at a positive charge, since the search stops where PBEsol shows no level of the defect's own for more holes, so such a state isn't ruled out.", "At a charge of −2, where it isn't stable, the last carriers may be the band's own, which only so small a cell holds near the defect. Each charge's spin was chosen at a k-point that splits degenerate levels, and in PBEsol unless another came close there or a triplet was run as above, so a higher one may be the true one. Only the nearest neighbours are listed, so longer bonds may be left out.", "With two or more holes, this defect may have a lower structure than the search found, since the atoms around it can then bond or move in more ways than were tried. So the values that this is likeliest to change aren't given, and the others are for the structures that were found."]}, "run_times": {"this_property": ["Our DFT code, r²SCAN single point (24 atoms, 12 k-points): 23 s on 4 vCPUs (AMD EPYC).", "Our DFT code, r²SCAN single point (24 atoms, 72 k-points): 17 s on 16 vCPUs (AMD EPYC).", "Our DFT code, r²SCAN single point with band energies, 4 runs (24 atoms, 32 k-points): from 22 s (bands at 34 k-points) to 46 s (bands at 67 k-points) on 16 vCPUs (AMD EPYC), summing to 1.9 min.", "Our DFT code, HSE06 single point with band energies (24 atoms, 8 k-points, bands at 4 k-points): 3.8 min on 32 vCPUs (AMD EPYC).", "Our DFT code, r²SCAN single point with band energies (24 atoms, 32 k-points, bands at 4 k-points): 16 s on 16 vCPUs (AMD EPYC).", "Our DFT code, r²SCAN DFPT Γ-point phonons, permittivity and Born charges with their ground state (24 atoms, 72 k-points, further k-points of its own for the field's response): 7.5 min on 16 vCPUs (AMD EPYC).", "pydefect, finite-size charge corrections, 12 runs: 2 to 3 s each on 4 vCPUs, summing to 29 s.", "Our DFT code, r²SCAN+rVV10 relaxation of a supercell's atoms, to compare its spins, 6 runs (48 atoms, 1 k-point): from 3.0 min (5 steps) to 16 min (spin-polarised, 9 steps) on 4 vCPUs (Intel Xeon), summing to 55 min.", "Its runs, timed or not, include those on the perfect crystal, and any on an element, but not those behind its hull of competing phases."]}}